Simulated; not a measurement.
{"material": "amorphous Si₈₄Zr₁₆ oxynitride with 29% N", "nominal_atomic_percent": {"N": 18.44, "O": 45.15, "Si": 30.58, "Zr": 5.83}, "how_its_cells_were_made": "The learned potential PET-MAD-S 1.6 cooled 6 melts of about 98 atoms (starting temperature 4000 to 4300 K) at 88 to 95 K/ps, with its pressure corrected to DFT's, to 45% of their starting temperature, and then to 300 K in a few ps. VASP, in r²SCAN+rVV10 without spin, then relaxed each glass's atoms and volume at 0 K. Springs kept the hot anions from pairing. So fast a quench leaves more disorder than a real glass has, and the composition may really crystallise or unmix.", "cell": "Number 6 of 6. One cell's values scatter about the glass's.", "atoms_in_the_cell": {"N": 18, "O": 45, "Si": 31, "Zr": 5}, "structure": {"method": "A learned potential's quench, last relaxed in r²SCAN+rVV10 by our DFT code.", "cubic_cell_side_angstrom": 11.131, "positions_angstrom": {"N": [[3.66, 7.88, 3.44], [5.01, 8.41, 6.27], [4.64, 1.56, 0.82], [6.95, 5.19, 0.46], [1.33, 7.89, 5.03], [3.31, 6.31, 5.45], [6.33, 0.53, 2.94], [0.48, 0.52, 4.85], [10.41, 5.15, 9.2], [7.14, 2.06, 10.72], [6.59, 6.83, 8.31], [4.8, 7.97, 0.68], [5.95, 10.6, 0.42], [7.3, 7.82, 0.06], [9.34, 2.48, 8.9], [0.75, 3.22, 7.79], [0.86, 10.04, 2.8], [3.59, 10.31, 1.96]], "O": [[10.94, 1.48, 1.51], [8.11, 6.68, 2.47], [7.7, 4.5, 8.95], [8.54, 6.08, 7.05], [6.08, 6.98, 4.32], [6.72, 2.61, 4.7], [2.72, 3.07, 5.87], [9.31, 7.64, 9.09], [2.09, 7.77, 7.74], [6.46, 9.09, 2.43], [1.97, 5.21, 9.24], [9.8, 9.97, 5.69], [8.86, 10.23, 2.68], [1.08, 10.81, 0.27], [3.68, 10.14, 7.5], [6.0, 9.37, 8.65], [8.63, 7.65, 4.77], [9.55, 6.4, 0.31], [1.97, 5.56, 3.29], [0.55, 7.38, 10.17], [3.8, 10.54, 4.92], [1.11, 10.06, 6.76], [2.21, 1.07, 7.66], [7.32, 9.9, 4.78], [8.07, 8.77, 7.06], [6.33, 4.47, 6.6], [7.21, 3.06, 2.12], [5.05, 4.47, 4.25], [5.86, 11.1, 6.72], [4.27, 7.51, 9.04], [2.69, 3.33, 11.04], [4.46, 4.94, 10.19], [9.03, 3.75, 0.04], [7.71, 0.26, 8.76], [10.58, 0.71, 7.54], [8.79, 1.55, 3.63], [0.53, 1.61, 9.9], [0.91, 5.71, 6.87], [3.08, 2.99, 2.6], [3.42, 3.23, 8.42], [9.53, 0.43, 10.67], [5.24, 0.75, 9.23], [7.7, 5.07, 4.47], [2.26, 8.5, 0.99], [1.96, 9.95, 9.3]], "Si": [[5.36, 8.04, 7.94], [7.33, 10.25, 3.18], [10.25, 6.68, 10.03], [3.16, 4.19, 9.69], [0.67, 4.86, 8.24], [1.84, 10.07, 1.48], [5.79, 0.99, 10.74], [4.65, 10.13, 6.19], [7.64, 6.62, 3.99], [7.21, 5.31, 7.65], [10.91, 1.99, 8.49], [9.16, 4.02, 9.56], [1.86, 6.97, 6.39], [2.33, 6.94, 4.03], [5.05, 0.13, 1.8], [7.49, 3.53, 0.59], [4.63, 7.4, 4.9], [2.32, 2.64, 7.37], [3.46, 2.67, 1.12], [11.05, 0.82, 0.05], [6.22, 10.95, 8.3], [6.27, 8.93, 0.78], [8.24, 7.44, 7.93], [6.46, 4.16, 4.99], [3.74, 8.55, 1.83], [8.44, 1.3, 9.79], [8.02, 6.52, 0.87], [8.48, 9.07, 5.52], [10.95, 11.0, 6.23], [2.21, 10.61, 7.87], [7.28, 1.94, 3.32]], "Zr": [[1.82, 10.0, 4.54], [2.31, 8.06, 9.68], [3.13, 4.2, 4.31], [10.39, 0.4, 3.13], [5.68, 6.52, 10.53]]}}, "density": {"method": "The volume that VASP's r²SCAN+rVV10 gave after the learned potential's quench.", "known_error": "It was 4% from the measured density (root mean square) in 45 oxide glasses and dense films.", "g_per_cm3": 2.77}, "thermal_conductivity": {"method": "Calculated by the harmonic theory of Allen and Feldman, in r²SCAN+rVV10 without spin, by our plane-wave PAW DFT code. That relaxed the cell's atoms again at its volume, to 0.003 eV/Å, and found its force constants by perturbation theory, at 500 eV and Γ. They were interpolated to 4×4×4 wavevectors, with the long-ranged forces of the Born charges. A mode's diffusivity sums its couplings to the others by the heat flux, and we gave that sum's delta function a Gaussian's standard deviation of 1.6 meV, which is four spacings of the lower half of the modes. The modes have Bose–Einstein statistics, and the structure is frozen at every temperature. Anharmonicity, the long free paths of sound waves, any electrons' heat and a film's interfaces are left out.", "known_error": "It usually reads low, and it failed its check on films. For about 55 bulk oxide glasses at room temperature, it gave a median 0.8 of the measured value, and 0.65 to 1.1 for eight in ten. About a quarter of those were measured as diffusivities, which we multiplied by our own heat capacities. For 19 oxide and nitride films the median was 0.8 too, but that range was 0.5 to 1.6, and it predicted the changes between one laboratory's films no better than assuming none. In–Zn and In–Ga–Zn oxides read 0.45 to 0.75, and no oxide of Hf or Zr could be checked. Other temperatures are nearly unchecked, and the cold values can be much lower still, as Si₃N₄'s was at 100 K.", "cautions": ["Some of these results are doubtful; see the notes after them."], "at_300_k_w_per_m_k": 0.816, "along_x_y_and_z_at_300_k_w_per_m_k": [0.768, 0.804, 0.877], "by_temperature_w_per_m_k": {"100 K": 0.389, "150 K": 0.55, "200 K": 0.665, "250 K": 0.751, "300 K": 0.816, "400 K": 0.909, "500 K": 0.967, "600 K": 1.01}, "notes_on_the_results": {"cautions": ["In this cell, some interpolated modes away from Γ are imaginary, and are left out."]}}, "dielectric_response": {"method": "Perturbation theory in r²SCAN+rVV10 by our DFT code, on a shifted 2×2×2 mesh, with the ions' part from the harmonic modes at Γ. One soft mode can dominate that part in a cell.", "known_error": "These weren't themselves checked against measurements. In 356 oxide cells both constants were a median 2% above those of a method in VASP, whose static constant erred by about 25% against measured oxides. That one was 1.6 to 1.8 times too high for five of nine films with much La or Zr, and only 0.4 to 0.6 of the four highest measured constants, those of Nb₂O₅, SrTa₂O₆, LaLuO₃ and a bismuth borate.", "electronic_dielectric_constant": 2.86, "static_dielectric_constant": 6.23, "mean_born_charges_e": {"N": -2.18, "O": -1.83, "Si": 3.22, "Zr": 4.3}}, "run_times": ["r²SCAN+rVV10 relaxation, perturbation theory with a field and Allen–Feldman sums in our DFT code (99 atoms): 515 s on 16 vCPUs (AMD EPYC)."]}